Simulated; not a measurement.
{"formula": "C30H22Cl2CuN2O12", "space_group": "P-1", "property": "orbital make-up of the electronic states", "method": {"name": "r²SCAN+rVV10, with Löwdin's projections of the states", "program": "our DFT code", "known_error": "In our tests on 61 crystals, our DFT code and VASP agreed within 0.05 eV on a centre and 1 point on a share nine times in ten, but another choice of orbitals often changes a share by 10 to 60% of itself, and typically moves a centre by 0.1 eV, or by 0.3 for an early metal's d and 0.7 for a metal's p."}, "notes": ["Our DFT code projects the states on free atoms' orbitals, made orthogonal by Löwdin's method, and our own script averages over energy, so counts and shares are approximate.", "A shell's centre is the mean energy of the middle 80% of its filled states, over all its element's atoms, and its marks are the means around their 10% and 90% points. Its count includes its share of the bonds, so a formally empty shell has one too.", "What a shell has below the lowest energy that is counted, as in the 2s bands of N, O and F, is left out, so its count can be short.", "Energies are from the valence-band top, and states are counted down to −12 eV. A shell may have gaps between its marks, so its centre is a mean and needn't be a level. Weight in a distant band can pull a mark far out, and the centre too.", "The shares of the highest filled and the lowest empty state are means over any states that are degenerate with them. Those within 0.3 eV can differ, since a flatter band nearby can outweigh that state.", "The rest of the states lies in shells that aren't named, such as most elements' outer s, or in no orbital, as between the atoms. Most metals' empty p shells aren't projected on, so their neighbours' counts and shares take in part of that weight.", "The remaining notes are on the crystal's structure and ground state.", "Without a U, the gap in r²SCAN+rVV10 of a compound with moments on an open d shell can be several times too narrow.", "r²SCAN+rVV10 can choose the wrong magnetic order, or give one to a crystal that really has none."], "caution": "The crystal's structure or ground state is in some doubt; see the notes after the results.", "structure": {"cell": {"a": 5.407, "b": 11.323, "c": 11.721, "alpha": 103.43, "beta": 101.2, "gamma": 96.87}, "sites": [["N", "2i", 0.2514, 0.1554, 0.0728], ["H", "2i", 0.0804, 0.2308, 0.7001], ["H", "2i", 0.1053, 0.6232, 0.563], ["H", "2i", 0.2096, 0.5725, 0.2109], ["H", "2i", 0.1696, 0.2145, 0.0287], ["H", "2i", 0.1965, 0.4962, 0.9432], ["H", "2i", 0.2524, 0.5109, 0.4035], ["H", "2i", 0.2892, 0.9118, 0.4432], ["H", "2i", 0.2947, 0.9727, 0.663], ["H", "2i", 0.4254, 0.149, 0.0515], ["H", "2i", 0.4336, 0.3263, 0.6264], ["H", "2i", 0.4491, 0.3701, 0.0881], ["Cu", "1a", 0, 0, 0], ["C", "2i", 0.0531, 0.5139, 0.2267], ["C", "2i", 0.0607, 0.1461, 0.359], ["C", "2i", 0.0765, 0.4793, 0.3342], ["C", "2i", 0.0692, 0.1159, 0.2341], ["C", "2i", 0.0735, 0.2089, 0.6043], ["C", "2i", 0.1243, 0.596, 0.6465], ["C", "2i", 0.1351, 0.8729, 0.4774], ["C", "2i", 0.14, 0.9062, 0.5987], ["C", "2i", 0.1746, 0.5255, 0.8608], ["C", "2i", 0.2611, 0.2323, 0.441], ["C", "2i", 0.2627, 0.1881, 0.1996], ["C", "2i", 0.2729, 0.262, 0.5642], ["C", "2i", 0.351, 0.64, 0.7362], ["C", "2i", 0.3753, 0.6022, 0.8429], ["C", "2i", 0.4434, 0.2772, 0.2845], ["O", "2i", 0.0475, 0.728, 0.093], ["O", "2i", 0.0883, 0.9705, 0.8435], ["O", "2i", 0.3279, 0.8743, 0.0428], ["O", "2i", 0.3427, 0.8817, 0.2477], ["O", "2i", 0.4483, 0.2939, 0.4029], ["O", "2i", 0.4912, 0.7196, 0.1267], ["Cl", "2i", 0.3043, 0.8002, 0.129]], "relaxed_in": "r²SCAN+rVV10", "starting_structure": "a measured one from the Crystallography Open Database"}, "values": {"filled_shells": {"N 2p": {"electrons_per_atom": 4.1, "centre_eV": -6.06, "lower_mark_eV": -9.0, "upper_mark_eV": -2.1}, "H 1s": {"electrons_per_atom": 0.6, "centre_eV": -6.0, "lower_mark_eV": -9.7, "upper_mark_eV": -3.2}, "Cu 3d": {"electrons_per_atom": 9.3, "centre_eV": -1.91, "lower_mark_eV": -4.4, "upper_mark_eV": -0.4}, "C 2p": {"electrons_per_atom": 2.7, "centre_eV": -4.99, "lower_mark_eV": -9.7, "upper_mark_eV": -1.2}, "O 2p": {"electrons_per_atom": 4.6, "centre_eV": -4.07, "lower_mark_eV": -8.5, "upper_mark_eV": -1.2}, "Cl 3p": {"electrons_per_atom": 1.4, "centre_eV": -8.16, "lower_mark_eV": -8.7, "upper_mark_eV": -6.3}}, "shares_within_0.3_eV_of_the_valence_band_top_percent": {"Cu 3d": 47, "O 2p": 27, "N 2p": 14, "C 2p": 7, "the rest": 6}, "shares_within_0.3_eV_of_the_conduction_band_bottom_percent": {"Cu 3d": 52, "O 2p": 15, "C 2p": 15, "N 2p": 13, "the rest": 6}, "shares_of_the_highest_filled_state_percent": {"Cu 3d": 33, "O 2p": 26, "N 2p": 24, "C 2p": 10, "the rest": 6}, "shares_of_the_lowest_empty_state_percent": {"Cu 3d": 60, "O 2p": 15, "N 2p": 14, "C 2p": 4, "the rest": 6}, "other_spins_edge_below_the_valence_band_top_eV": 0.08, "other_spins_edge_above_the_conduction_band_bottom_eV": 0.27, "top_and_bottom_have_opposite_spins": true}, "ground_state": {"method": "r²SCAN+rVV10", "program": "our DFT code", "energy_above_hull_meV_per_atom": 462, "magnetic_order": "ferromagnetic", "kind_of_order_is_decided_in_this_method": false}, "notes_on_the_results": {"notes": ["The remaining notes are on the crystal's structure and ground state.", "The magnetic order is undecided, since the lowest states are too close to rank with confidence."]}, "run_times": {"this_property": ["Our DFT code, r²SCAN+rVV10 single point with density of states (69 atoms, 45 k-points, 275-point k-mesh for the density of states, spin-polarised): 6.2 min on 16 vCPUs (Intel Xeon)."]}}